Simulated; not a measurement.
{"formula": "KYPaS4", "space_group": "Imma", "property": "refractive index and optical absorption", "method": {"name": "r²SCAN+rVV10 by independent particles, moved to HSE06's gap, without excitons, local fields, phonons or spin–orbit coupling", "program": "dft", "known_error": "We have no test on magnets, and in our tests on 54 other crystals with direct gaps over 1.2 eV, it missed the refractive index measured below the gap by 3% on average."}, "notes": ["Spin–orbit coupling, which is left out, splits a partly filled f shell, and may change the gap and this spectrum markedly.", "The onsets share the error of HSE06's gap. We have no test on such magnets, and in our tests on four magnetic dioxides of actinides HSE06 missed the measured gap by 0.3 eV on average.", "The remaining notes are on the crystal's structure and ground state.", "Few compounds of Pa have been made, so a missing competing phase is likelier than usual.", "A partly filled 5f shell has several states in r²SCAN, and a calculation can end in one that is up to 0.1 eV per atom above the lowest, with another gap and another ranking of the magnetic orders.", "r²SCAN puts the filled 5f levels of protactinium too high and the empty ones too low, so the real gap may be much wider than r²SCAN's.", "The ground state's two gaps alone don't show whether spin–orbit coupling has inverted the bands.", "With spin–orbit coupling a gap in r²SCAN+rVV10 is usually too narrow, unless the bands are inverted, so it needn't be nearer the real one than the gap without.", "r²SCAN+rVV10 can choose the wrong magnetic order, or give one to a crystal that really has none."], "caution": "Some of these results are doubtful; see the notes after them.", "structure": {"cell": {"a": 8.277, "b": 8.529, "c": 11.692}, "sites": [["K", "4e", 0, 0.25, 0.6339], ["Y", "4c", 0.25, 0.25, 0.25], ["Pa", "4a", 0, 0, 0], ["S", "8h", 0, 0.0391, 0.2317], ["S", "8i", 0.2124, 0.25, 0.0142]], "relaxed_in": "r²SCAN+rVV10", "starting_structure": "a calculated one from the Alexandria database"}, "values": {"refractive_index_at_long_wavelengths": 2.12, "electronic_permittivity": 4.47, "refractive_index_at_589_nm": 2.22, "refractive_index_at_589_nm_by_polarisation": {"along a": 2.09, "along b": 2.29, "along c": 2.28}, "birefringence_at_long_wavelengths": 0.067, "birefringence_at_589_nm": 0.2, "abbe_number": null, "onset_of_direct_absorption_at_1_per_μm_eV": 1.9, "onset_above_band_gap_eV": 0.03, "onset_of_direct_absorption_at_10_per_μm_eV": 4.54, "direct_absorption_at_589_nm_per_μm": 2.5, "efficiency_of_an_ideal_solar_cell_0.5_μm_thick_by_direct_absorption_percent": 20.0}, "ground_state": {"method": "r²SCAN+rVV10", "program": "dft", "energy_above_hull_meV_per_atom": 111, "magnetic_order": "ferromagnetic", "kind_of_order_is_decided_in_this_method": false}, "notes_on_the_results": {"notes": ["Every transition is moved up by 1.36 eV, which makes the least direct gap 1.87 eV, as in HSE06. That is also its band gap.", "The transition across r²SCAN+rVV10's least direct gap, at Γ, is weak: its Kane energy 2|p|²/m is 0.05 eV, as a mean over polarisations (0.15 along a, 0.00 along b and 0.00 along c). The first transition at that point whose mean Kane energy is 1 eV or more lies 2.51 eV higher.", "Some polarisation reaches 1 per μm at 1.87 eV, and at 2.05 eV all of them do, a spread of 0.18 eV. By axis, it is first reached at 1.87 eV along a, 2.05 eV along b and 2.05 eV along c.", "Up to 9 eV, the mean ε₂, smoothed by 0.1 eV, has peaks of 0.48 at 2.1 eV, 6.1 at 5.5 eV, 6.1 at 7.2 eV and 6.2 at 8.3 eV.", "Light of 589 nm lies above the direct gap, so the index there is the real part of a complex one, which we haven't tested and which can change fast with the wavelength. The mean index doesn't rise from 656 nm to 486, where it is 2.28 and 2.20, so it has no Abbe number.", "Sunlight (AM1.5G) offers 17.7 mA/cm² above the band gap of 1.87 eV, of which a film 500 nm thick on a mirror, with no reflection at its front, absorbs 13.9. With only the radiative loss of a perfect absorber with that gap, a film's efficiency would be 20.0%. That is as uncertain as the absorption near the edge.", "The shift exceeds the gap that it corrects, so the strength of the absorption near the edge is uncertain. Where that absorption is strong, the index is uncertain too, even at long wavelengths. In a magnet one shift for all transitions is crude, and those within an ion's own shell, which colour many such crystals, are missing. With Pa, spin–orbit coupling could lower the edge by anything from almost nothing to about 1.2 eV, and no value from this spectrum is corrected for that. If p, d or f levels of Pa form a band edge, spin–orbit coupling mixes them, which can brighten a weak or forbidden transition, though not one that parity forbids, and can shrink the spread between polarisations. r²SCAN+rVV10 misplaces the f levels of Pa, so the transitions from or to them are unreliable.", "The remaining notes are on the crystal's structure and ground state.", "The ground state's moments on protactinium are the spins alone, without the orbital moments that spin–orbit coupling brings. The real moments on protactinium, and their order, may be quite different, or they may vanish.", "The magnetic order is undecided, since the lowest states are too close to rank with confidence.", "The gap depends on the order: in r²SCAN+rVV10 and on the same k-points, another state, with opposed spins and no net moment, has a gap that is 0.09 eV wider."]}, "run_times": {"this_property": ["HSE06 single point with band energies, with its SCF unconverged, 2 runs (14 atoms, 16 k-points, bands at 3 k-points, spin-polarised): 48 s to 1.8 min each on 16 vCPUs (Intel Xeon).", "PBEsol+U single point, 2 runs (14 atoms, 2×2×2 k-mesh, spin-polarised): 22 s to 4.0 min each on 4 vCPUs (Intel Xeon).", "PBEsol+U search for the lowest filling of the orbitals (14 atoms, 2×2×2 k-mesh, spin-polarised, light settings): 43 s on 4 vCPUs (Intel Xeon).", "HSE06 single point with band energies (14 atoms, 16 k-points, bands at 3 k-points, spin-polarised): 3.9 min on 16 vCPUs (Intel Xeon).", "r²SCAN+rVV10 single point with independent-particle optics, 2 runs (14 atoms, 128 k-points, spin-polarised): 1.9 min (1 k-point for the optics, 57 empty bands) and 19 min (107 empty bands, k·p interpolation between the k-points) on 16 vCPUs (Intel Xeon).", "Together these used 7.6 vCPU-hours."]}}